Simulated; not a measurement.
{"formula": "Sc2Co5SnB2", "space_group": "P4/mbm", "property": "orbital make-up of the electronic states", "method": {"name": "r²SCAN, with Löwdin's projections of the states", "program": "our DFT code", "known_error": "In our tests on 61 crystals, our DFT code and VASP agreed within 0.05 eV on a centre and 1 point on a share nine times in ten, but another choice of orbitals often changes a share by 10 to 60% of itself, and typically moves a centre by 0.1 eV, or by 0.3 for an early metal's d and 0.7 for a metal's p."}, "notes": ["Our DFT code projects the states on free atoms' orbitals, made orthogonal by Löwdin's method, and our own script averages over energy, so counts and shares are approximate.", "A shell's centre is the mean energy of the middle 80% of its filled states, over all its element's atoms, and its marks are the means around their 10% and 90% points. Its count includes its share of the bonds, so a formally empty shell has one too.", "Energies are from the Fermi level, and states are counted down to −12 eV, or −17 for Sc 3d, Sn 5s, Sn 5p and B 2p. A shell may have gaps between its marks, so its centre is a mean and needn't be a level. Weight in a distant band can pull a mark far out, and the centre too.", "Densities of states are of both spins, and are converged to about 5%, except beside narrow peaks and in dips. Those at the Fermi level are averaged over about 0.1 eV, so beside a steep edge they take in its tail.", "The rest of the states lies in shells that aren't named, such as most elements' outer s, or in no orbital, as between the atoms. Most metals' empty p shells aren't projected on, so their neighbours' counts and shares take in part of that weight.", "The d shell of Sc is wide enough to take in part of the neighbours' states, so its weight in the filled states and at the Fermi level can be too high.", "These states are calculated without spin–orbit coupling, which would split Sn 5p.", "The remaining notes are on the crystal's structure and ground state.", "r²SCAN puts the magnetic metals Cr, Fe and Co too low in energy beside many of their compounds, so one that has been made can seem unstable, most of all where that element is among its competing phases.", "r²SCAN can give a metal moments that are too large, or that the real one lacks, and can choose the wrong order."], "caution": "The crystal's structure or ground state is in some doubt; see the notes after the results.", "values": {"filled_shells": {"Sc 3d": {"electrons_per_atom": 1.9, "centre_eV": -2.51, "lower_mark_eV": -6.2, "upper_mark_eV": -0.7}, "Co 3d": {"electrons_per_atom": 7.9, "centre_eV": -2.1, "lower_mark_eV": -4.1, "upper_mark_eV": -0.9}, "Sn 5s": {"electrons_per_atom": 1.3, "centre_eV": -8.67, "lower_mark_eV": -11.0, "upper_mark_eV": -4.6}, "Sn 5p": {"electrons_per_atom": 3.0, "centre_eV": -4.12, "lower_mark_eV": -7.5, "upper_mark_eV": -1.8}, "B 2p": {"electrons_per_atom": 2.7, "centre_eV": -4.16, "lower_mark_eV": -6.3, "upper_mark_eV": -1.7}}, "states_at_the_fermi_level_per_eV_per_atom": 0.27, "mean_states_per_eV_per_atom_in_ranges_from_the_fermi_level": {"−1.5 to 0 eV": 1.1, "−0.3 to 0 eV": 0.28, "0 to 0.3 eV": 0.28, "0 to 1.5 eV": 0.6}, "shares_at_the_fermi_level_percent": {"Co 3d": 61, "Sc 3d": 15, "B 2p": 7, "Sn 5p": 4, "Sn 5s": 1, "the rest": 13}, "states_at_the_fermi_level_per_eV_per_atom_of_its_element": {"Sc 3d": 0.2, "Co 3d": 0.33, "Sn 5s": 0.016, "Sn 5p": 0.12, "B 2p": 0.088}}, "structure": {"cell": {"a": 8.86, "c": 3}, "sites": [["Sc", "4g", 0.1768, 0.6768, 0], ["Co", "2c", 0, 0.5, 0.5], ["Co", "8j", 0.0695, 0.2303, 0.5], ["Sn", "2a", 0, 0, 0], ["B", "4g", 0.3821, 0.8821, 0]], "relaxed_in": "r²SCAN", "starting_structure": "a calculated one from the Alexandria database"}, "ground_state": {"method": "r²SCAN", "program": "our DFT code", "energy_above_hull_meV_per_atom": 12, "magnetic_order": "ferrimagnetic", "kind_of_order_is_decided_in_this_method": false}, "notes_on_the_results": {"notes": ["Within 1.5 eV of the Fermi level the density of states, per eV and atom and averaged over about 0.1 eV, is highest (2.31) at −1.35 eV. It stays above half of that from −2.33 to −0.83 eV, which reaches beyond those 1.5 eV. Within 1.5 eV of the Fermi level it is lowest (0.26) at +0.10 eV.", "The remaining notes are on the crystal's structure and ground state.", "The magnetic order is undecided, since the lowest states are too close to rank with confidence."]}, "run_times": {"this_property": ["Our DFT code, r²SCAN single point with density of states (20 atoms, 192 k-points, 1,408-point k-mesh for the density of states, spin-polarised): 1.9 min on 16 vCPUs (AMD EPYC)."]}}